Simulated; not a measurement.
{"material": "amorphous Si₆₄B₃₆ oxynitride with 64% N", "nominal_atomic_percent": {"B": 15.13, "N": 37.1, "O": 20.87, "Si": 26.9}, "how_its_cells_were_made": "The learned potential PET-MAD-S 1.6 cooled 6 melts of about 100 atoms (starting temperature 3900 to 4300 K) at 110 to 120 K/ps, with its pressure corrected to DFT's, to 45% of their starting temperature, and then to 300 K in a few ps. VASP, in r²SCAN+rVV10 without spin, then relaxed each glass's atoms and volume at 0 K. Springs kept the hot anions from pairing. So fast a quench leaves more disorder than a real glass has, and the composition may really crystallise or unmix.", "cell": "Number 1 of 6. One cell's values scatter about the glass's.", "atoms_in_the_cell": {"B": 15, "N": 37, "O": 21, "Si": 27}, "structure": {"method": "A learned potential's quench, last relaxed in r²SCAN+rVV10 by our DFT code.", "cubic_cell_side_angstrom": 10.363, "positions_angstrom": {"B": [[3.63, 5.55, 7.97], [9.2, 1.42, 3.96], [6.2, 0.77, 0.31], [5.76, 6.82, 8.58], [2.24, 3.42, 3.69], [2.42, 6.43, 1.17], [1.15, 6.61, 7.78], [3.92, 4.28, 2.04], [9.09, 3.88, 2.81], [1.41, 1.32, 4.1], [10.02, 8.33, 9.36], [4.06, 3.53, 7.88], [3.86, 0.87, 3.82], [6.32, 8.94, 9.31], [0.32, 5.77, 2.61]], "N": [[1.35, 10.14, 6.83], [3.09, 3.26, 9.02], [0.66, 7.8, 8.48], [7.0, 10.1, 9.95], [1.29, 6.64, 2.03], [1.74, 4.2, 4.79], [3.44, 5.51, 1.38], [2.23, 5.76, 8.31], [7.98, 7.33, 2.2], [5.34, 3.21, 8.42], [3.98, 0.87, 7.1], [5.19, 9.21, 8.43], [3.86, 4.52, 6.79], [9.0, 0.05, 1.36], [9.12, 2.44, 2.94], [10.04, 9.83, 9.15], [8.08, 6.68, 5.21], [6.73, 1.45, 1.59], [4.71, 5.92, 8.97], [5.97, 7.08, 7.11], [2.64, 0.76, 4.63], [0.09, 0.92, 4.55], [2.64, 9.84, 9.28], [3.8, 8.8, 5.97], [5.13, 1.25, 4.34], [10.04, 6.22, 3.84], [0.01, 4.37, 9.2], [0.58, 6.16, 6.5], [4.79, 3.73, 0.93], [6.68, 7.57, 9.48], [7.94, 0.76, 4.25], [4.89, 1.1, 10.05], [6.73, 1.82, 6.55], [3.61, 3.9, 3.44], [9.04, 8.11, 0.11], [10.12, 4.59, 1.95], [6.31, 9.81, 6.01]], "O": [[8.02, 4.64, 3.26], [1.92, 9.23, 1.6], [10.14, 8.77, 2.93], [3.63, 6.29, 4.96], [1.6, 2.33, 3.16], [6.07, 6.09, 1.01], [4.44, 8.94, 0.82], [1.92, 8.25, 4.17], [9.51, 4.02, 6.35], [2.61, 7.31, 0.11], [1.35, 3.44, 7.2], [6.24, 9.6, 2.8], [8.37, 5.9, 7.75], [8.02, 3.35, 8.34], [8.33, 5.4, 0.11], [3.88, 0.31, 2.56], [4.29, 8.05, 3.28], [9.03, 0.27, 6.7], [9.98, 8.56, 5.56], [8.91, 2.75, 0.4], [6.67, 4.54, 6.39]], "Si": [[0.7, 4.42, 6.09], [8.31, 6.25, 3.54], [4.54, 2.78, 9.93], [10.32, 10.11, 5.84], [3.42, 7.83, 4.63], [2.88, 8.87, 0.32], [2.88, 10.3, 6.12], [8.98, 8.69, 1.83], [6.69, 3.26, 7.41], [9.85, 6.96, 5.37], [7.24, 6.07, 6.54], [1.26, 8.22, 2.69], [8.69, 9.88, 10.14], [8.47, 1.69, 1.55], [1.65, 4.14, 8.63], [6.49, 0.81, 3.23], [7.64, 0.49, 5.94], [5.36, 0.96, 6.05], [3.39, 4.72, 5.1], [9.5, 4.3, 0.35], [4.73, 9.29, 2.36], [1.18, 9.51, 8.4], [4.8, 5.43, 0.31], [9.12, 4.45, 7.93], [7.52, 6.79, 0.51], [5.38, 8.65, 6.8], [4.18, 0.17, 8.73]]}}, "density": {"method": "The volume that VASP's r²SCAN+rVV10 gave after the learned potential's quench.", "known_error": "It was 4% from the measured density (root mean square) in 45 oxide glasses and dense films.", "g_per_cm3": 2.65}, "thermal_conductivity": {"method": "Calculated by the harmonic theory of Allen and Feldman, in r²SCAN+rVV10 without spin, by our plane-wave PAW DFT code. That relaxed the cell's atoms again at its volume, to 0.003 eV/Å, and found its force constants by perturbation theory, at 500 eV and Γ. They were interpolated to 4×4×4 wavevectors, with the long-ranged forces of the Born charges. A mode's diffusivity sums its couplings to the others by the heat flux, and we gave that sum's delta function a Gaussian's standard deviation of 2 meV, which is four spacings of the lower half of the modes. The modes have Bose–Einstein statistics, and the structure is frozen at every temperature. Anharmonicity, the long free paths of sound waves, any electrons' heat and a film's interfaces are left out.", "known_error": "It usually reads low, and it failed its check on films. For about 55 bulk oxide glasses at room temperature, it gave a median 0.8 of the measured value, and 0.65 to 1.1 for eight in ten. About a quarter of those were measured as diffusivities, which we multiplied by our own heat capacities. For 19 oxide and nitride films the median was 0.8 too, but that range was 0.5 to 1.6, and it predicted the changes between one laboratory's films no better than assuming none. In–Zn and In–Ga–Zn oxides read 0.45 to 0.75, and no oxide of Hf or Zr could be checked. Other temperatures are nearly unchecked, and the cold values can be much lower still, as Si₃N₄'s was at 100 K.", "cautions": ["Some of these results are doubtful; see the notes after them."], "at_300_k_w_per_m_k": 1.09, "along_x_y_and_z_at_300_k_w_per_m_k": [1.21, 0.953, 1.09], "by_temperature_w_per_m_k": {"100 K": 0.405, "150 K": 0.637, "200 K": 0.823, "250 K": 0.97, "300 K": 1.09, "400 K": 1.25, "500 K": 1.36, "600 K": 1.43}, "notes_on_the_results": {"cautions": ["In this cell, halving or doubling the Gaussian changes the value at 100 K by 11%."]}}, "dielectric_response": {"method": "Perturbation theory in r²SCAN+rVV10 by our DFT code, on a shifted 2×2×2 mesh, with the ions' part from the harmonic modes at Γ. One soft mode can dominate that part in a cell.", "known_error": "These weren't themselves checked against measurements. In 356 oxide cells both constants were a median 2% above those of a method in VASP, whose static constant erred by about 25% against measured oxides. That one was 1.6 to 1.8 times too high for five of nine films with much La or Zr, and only 0.4 to 0.6 of the four highest measured constants, those of Nb₂O₅, SrTa₂O₆, LaLuO₃ and a bismuth borate.", "electronic_dielectric_constant": 3.32, "static_dielectric_constant": 6.0, "mean_born_charges_e": {"B": 2.11, "N": -2.19, "O": -1.79, "Si": 3.23}}, "run_times": ["r²SCAN+rVV10 relaxation, perturbation theory with a field and Allen–Feldman sums in our DFT code (100 atoms): 275 s on 16 vCPUs (AMD EPYC)."]}